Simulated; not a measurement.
{"formula": "Zn3(AsO4)2·8H2O", "space_group": "C2/m", "property": "orbital make-up of the electronic states", "method": {"name": "r²SCAN+rVV10, with Löwdin's projections of the states", "program": "our DFT code", "known_error": "In our tests on 61 crystals, our DFT code and VASP agreed within 0.05 eV on a centre and 1 point on a share nine times in ten, but another choice of orbitals often changes a share by 10 to 60% of itself, and typically moves a centre by 0.1 eV, or by 0.3 for an early metal's d and 0.7 for a metal's p."}, "notes": ["Our DFT code projects the states on free atoms' orbitals, made orthogonal by Löwdin's method, and our own script averages over energy, so counts and shares are approximate.", "A shell's centre is the mean energy of the middle 80% of its filled states, over all its element's atoms, and its marks are the means around their 10% and 90% points. Its count includes its share of the bonds, so a formally empty shell has one too.", "What a shell has below the lowest energy that is counted, as in the 2s bands of N, O and F, is left out, so its count can be short.", "In our tests against measurement (in arXiv:1505.05245 and arXiv:2007.11150), r²SCAN put the d states of Zn and Cd 1.6 to 3.2 eV too high.", "Energies are from the valence-band top, and states are counted down to −12 eV, or −17 for Zn 3d and As 4s. A shell may have gaps between its marks, so its centre is a mean and needn't be a level. Weight in a distant band can pull a mark far out, and the centre too.", "The shares of the highest filled and the lowest empty state are means over any states that are degenerate with them. Those within 0.3 eV can differ, since a flatter band nearby can outweigh that state.", "The remaining notes are on the crystal's structure and ground state.", "The gap in r²SCAN+rVV10 is typically 20 to 30% too narrow, by our tests."], "caution": "Some of these results are doubtful; see the notes after them.", "values": {"filled_shells": {"Zn 3d": {"electrons_per_atom": 10.0, "centre_eV": -3.71, "lower_mark_eV": -5.1, "upper_mark_eV": -1.5}, "H 1s": {"electrons_per_atom": 0.4, "centre_eV": -7.15, "lower_mark_eV": -8.1, "upper_mark_eV": -4.2}, "As 4s": {"electrons_per_atom": 0.5, "centre_eV": -8.52, "lower_mark_eV": -8.9, "upper_mark_eV": -6.2}, "As 4p": {"electrons_per_atom": 1.2, "centre_eV": -4.63, "lower_mark_eV": -6.0, "upper_mark_eV": -2.3}, "O 2p": {"electrons_per_atom": 5.1, "centre_eV": -3.35, "lower_mark_eV": -7.5, "upper_mark_eV": -0.7}}, "shares_within_0.3_eV_of_the_valence_band_top_percent": {"O 2p": 79, "Zn 3d": 19, "the rest": 2}, "shares_within_0.3_eV_of_the_conduction_band_bottom_percent": {"H 1s": 20, "As 4s": 16, "O 2p": 13, "the rest": 51}, "shares_of_the_highest_filled_state_percent": {"O 2p": 80, "Zn 3d": 18, "the rest": 1}, "shares_of_the_lowest_empty_state_percent": {"H 1s": 21, "As 4s": 15, "O 2p": 10, "the rest": 53}}, "structure": {"cell": {"a": 10.18, "b": 13.063, "c": 4.724, "beta": 105.2}, "sites": [["Zn", "2a", 0, 0, 0], ["Zn", "4g", 0, 0.3816, 0], ["H", "8j", 0.0346, 0.2132, 0.2813], ["H", "8j", 0.1224, 0.083, 0.64], ["H", "8j", 0.1261, 0.2965, 0.4869], ["H", "8j", 0.1879, 0.1322, 0.9509], ["As", "4i", 0.315, 0, 0.3742], ["O", "4i", 0.1474, 0, 0.3804], ["O", "4i", 0.4063, 0, 0.7279], ["O", "8j", 0.0992, 0.1176, 0.8077], ["O", "8j", 0.1003, 0.2684, 0.2865], ["O", "8j", 0.159, 0.3895, 0.7901]], "relaxed_in": "r²SCAN+rVV10", "starting_structure": "a measured one from the Crystallography Open Database"}, "ground_state": {"method": "r²SCAN+rVV10", "program": "our DFT code", "energy_above_hull_meV_per_atom": 0, "magnetic_order": "none"}, "notes_on_the_results": {"notes": ["The rest of the states lies in shells that aren't named, such as most elements' outer s, or in no orbital, as between the atoms. At the conduction-band bottom it is so large that the named shells are a poor description. Most metals' empty p shells aren't projected on, so their neighbours' counts and shares take in part of that weight.", "The remaining notes are on the crystal's structure and ground state.", "Learned potentials relaxed some other structures of this formula and put them higher, and DFT didn't calculate them, so one may still be lower."]}, "run_times": {"this_property": ["Our DFT code, r²SCAN+rVV10 single point with density of states (37 atoms, 96 k-points, 588-point k-mesh for the density of states): 52 s on 16 vCPUs (AMD EPYC)."]}}